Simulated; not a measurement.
{"formula": "BiAlO3", "space_group": "R3c", "property": "point defect", "of": {"defect": "interstitial Al"}, "method": {"name": "DD-RSH-CAM supercell at one k-point, with the atoms held where r²SCAN left them after a search in PBEsol, and corrected for its size", "program": "VASP 6.6.1, with our DFT code for the band gap and the permittivities, and pydefect 0.10.1 for the correction", "known_error": "This sort of defect wasn't checked systematically, but donors' levels deeper than 0.1 eV were 0.4 eV from measured ones on average, and anion vacancies' 0.2 eV."}, "notes": ["Charges from +3 to −1 were calculated, in a supercell of 80 atoms whose images lie 10.7 Å apart. There, at one mean-value k-point, away from Γ, VASP relaxed twelve defect structures with PBEsol, and then, with r²SCAN, the best at each charge that the defect held. A relaxation stops, often at its first step in the second functional, once it is predicted to gain under 4 meV more in the first or 8 meV in the second, and that gain is counted. One that runs out of steps may have up to 50 meV left. The size correction (after Kumagai and Oba) uses a static permittivity of 30 to 56 by axis.", "VASP then ran DD-RSH-CAM on six of the defect's structures and on the perfect cell, with the atoms held. Those are the states that were stable in r²SCAN or might become so, and the hybrid hasn't tested any other charge. The valence-band top is the perfect cell's highest level, moved by r²SCAN's step from its k-point to the true top, and the gap of 4.7 eV is DD-RSH-CAM's by our DFT code. These values leave out spin–orbit coupling, which narrows the ground state's gap by 0.43 eV. DD-RSH-CAM's share of exact exchange falls from 100% at short range to 18% at long range, which is the inverse of the crystal's electronic permittivity, and is half way between at 0.3 Å.", "Each charge's spin was chosen in PBEsol, at a k-point that splits degenerate levels, so a higher one may be the true one. Only its likeliest places were calculated, so a lower one may have been missed. Only the nearest neighbours are listed, so longer bonds may be left out.", "In our tests on nine oxides of Zn, Cd or main-group metals, DD-RSH-CAM's gap was always wider than the measured one, by 0.7 eV on average. So this gap may be too wide, and levels may lie nearer one edge or both than is given.", "The remaining notes are on the crystal's structure and ground state.", "The measured crystal that matches it was made under high pressure, and may be only metastable at normal pressure.", "A real form can lie above another if it is made at high pressure or temperature. DFT can also misrank two forms, as r²SCAN puts rutile above anatase, and hcp Co above bcc.", "With spin–orbit coupling a gap in r²SCAN is usually too narrow, so it needn't be nearer the real one than the gap without."], "caution": "Some of these results are doubtful; see the notes after them.", "values": {"host_band_gap_eV": 4.69, "stable_charges": [3, 1, 0], "transition_levels": [{"charges": "+3/+1", "above_valence_band_eV": 4.0, "below_conduction_band_eV": 0.69}, {"charges": "+1/0", "above_valence_band_eV": 4.05, "below_conduction_band_eV": 0.64}]}, "structure": {"cell": {"a": 5.373, "c": 13.358}, "sites": [["Bi", "6a", 0, 0, 0], ["Al", "6a", 0, 0, 0.2241], ["O", "18b", 0.1352, 0.3445, 0.295]], "relaxed_in": "r²SCAN", "starting_structure": "a measured one from the Crystallography Open Database"}, "ground_state": {"method": "r²SCAN", "program": "our DFT code", "energy_above_hull_meV_per_atom": 53, "magnetic_order": "none"}, "notes_on_the_results": {"notes": ["As the Fermi level rises through the gap, the defect's charge goes from +3 to +1, then 0. (+3/+1) lies 4.00 eV above the valence-band top and 0.69 eV below the conduction-band bottom. It takes more than one electron at once (negative U), and there the charge +2 lies 0.21 eV higher. (+1/0) lies 4.05 eV above the valence-band top and 0.64 eV below the conduction-band bottom. No negative state was found to be stable in the gap (though the crossing (0/−1) lies only 0.33 eV inside the conduction band).", "Counting from the valence-band top, the study from r²SCAN's energies, in HSE06's gap of 4.1 eV, has (+3/+2) at 3.37 eV; (+2/0) unsettled at 3.68 eV. That puts (+3/+2) 0.77 eV below HSE06's conduction-band bottom. That study's energy at a charge of +2 isn't plain r²SCAN's, whose self-interaction tends to spread a carrier. The trapped electron's energy is taken from its orbital, as calculated in the same structure without that carrier. Not all of that study's levels are settled.", "At a charge of +3, it has 4 O at 1.78 to 1.83 Å, and one Bi atom has moved 0.9 Å away from it. At a charge of +1, it has 4 O at 1.81 to 1.86 Å, and 2 Bi atoms have moved 0.7 to 0.9 Å away from it. At a charge of 0, with one unpaired electron and 51% of the atoms' spin on one Bi, it has 4 O at 1.82 to 1.87 Å, and one Bi atom has moved 1.3 Å away from it.", "At a charge of +3, DD-RSH-CAM leaves a force of 1.0 eV/Å, net of any in the perfect cell, on an atom, so that state might gain up to some tenths of an eV by relaxing. With self-interaction taken out, the study in r²SCAN traps an electron 0.77 eV from the conduction-band bottom, at a charge of +2. Methods can differ by half an eV or more on such a carrier, even on one structure.", "At a charge of −1 at least one starting structure didn't settle, or rearranged the whole cell, and is left out.", "The remaining notes are on the crystal's structure and ground state.", "Another structure of this formula, one built by analogy with a form of BiGaO₃, in space group Pcca, lies 7 meV per atom below the crystal.", "Without spin–orbit coupling, a wide gap in r²SCAN of an oxide of Bi is typically within about 10% of the measured edge of absorption."]}, "run_times": {"this_property": ["Our DFT code, r²SCAN DFPT permittivity and Born charges with their ground state (10 atoms, 108 k-points, further k-points of its own for the field's response): 11 s on 4 vCPUs (AMD EPYC).", "Our DFT code, RPA@r²SCAN dielectric matrix at one q-point with its ground state (10 atoms, 4 k-points, 999 empty bands, 150 eV screening cutoff): 7 s on 16 vCPUs (AMD EPYC).", "Our DFT code, DD-RSH-CAM single point (10 atoms, 4×4×4 k-mesh): 14 s on 16 vCPUs (AMD EPYC).", "Our DFT code, DD-RSH-CAM's screened stand-in single point with band energies (10 atoms, 4×4×4 k-mesh, bands at 1 k-point): 19 s on 16 vCPUs (AMD EPYC).", "Our DFT code, r²SCAN single point (10 atoms, 108 k-points): 6 s on 4 vCPUs (AMD EPYC).", "Our DFT code, HSE06 single point with band energies (10 atoms, 4×4×4 k-mesh, bands at 1 k-point): 13 s on 16 vCPUs (AMD EPYC).", "Our DFT code, r²SCAN single point with band energies (10 atoms, 196 k-points, bands at 4 k-points): 8 s on 4 vCPUs (AMD EPYC).", "Our DFT code, r²SCAN DFPT Γ-point phonons, permittivity and Born charges with their ground state (10 atoms, 108 k-points, further k-points of its own for the field's response): 13 s on 16 vCPUs (AMD EPYC).", "pydefect, finite-size charge corrections, 24 runs: 2 to 3 s each on 4 vCPUs, summing to 56 s.", "Its runs, timed or not, include those on the perfect crystal, and the semilocal search for the defect's structures."]}}